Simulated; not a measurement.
{"formula": "ErNi4Cd", "space_group": "F-43m", "property": "orbital make-up of the electronic states", "method": {"name": "r²SCAN, with Löwdin's projections of the states", "program": "our DFT code", "known_error": "In our tests on 61 crystals, our DFT code and VASP agreed within 0.05 eV on a centre and 1 point on a share nine times in ten, but another choice of orbitals often changes a share by 10 to 60% of itself, and typically moves a centre by 0.1 eV, or by 0.3 for an early metal's d and 0.7 for a metal's p."}, "notes": ["Our DFT code projects the states on free atoms' orbitals, made orthogonal by Löwdin's method, and our own script averages over energy, so counts and shares are approximate.", "The remaining notes are on the crystal's structure and ground state.", "Er is calculated as trivalent, with its 4f electrons held in the core, so their moment and levels are left out. Its PAW file is pslibrary's, regenerated with an added f projector that was set by agreement with VASP."], "caution": "The crystal's structure or ground state is in some doubt; see the notes after the results.", "structure": {"cell": {"a": 6.927}, "sites": [["Er", "4a", 0, 0, 0], ["Ni", "16e", 0.624, 0.624, 0.624], ["Cd", "4c", 0.25, 0.25, 0.25]], "relaxed_in": "r²SCAN", "starting_structure": "a calculated one from the Materials Project"}, "values": {"filled_shells": null, "shares_at_the_fermi_level_percent": null}, "ground_state": {"method": "r²SCAN", "program": "our DFT code", "energy_above_hull_meV_per_atom": 0, "magnetic_order_without_4f_moments": "none", "kind_of_order_is_decided_in_this_method": false}, "notes_on_the_results": {"notes": ["A run for this analysis departs from the ground state's: a moment differs by 0.40 μB. So one of the two isn't converged, or they are in different states. For that reason its figures, which follow, don't count as the crystal's values. Filled states per atom, of the shells that this analysis covers, with their centre, and in brackets their mean energies around the 10% and the 90% mark: Er 5d, 2.7 electrons at −2.68 eV (−5.54 to −0.70); Ni 3d, 8.9 electrons at −1.75 eV (−3.20 to −0.56); Cd 4d, 9.9 electrons at −9.14 eV (−9.22 to −9.08). Energies are from the Fermi level, and states are counted down to −12 eV, or −17 for Er 5d and Cd 4d. A shell may have gaps between its marks, and a little weight in a distant band can pull either one far out. The d shell of Er is wide enough to take in part of its neighbours' states, so its count can be too high.", "A run for this analysis departs from the ground state's: a moment differs by 0.40 μB. So one of the two isn't converged, or they are in different states. For that reason its figures, which follow, don't count as the crystal's values. States at the Fermi level, per eV and per atom of each element: Er 5d 0.206, Ni 3d 0.795 and Cd 4d 0.006. So the states there are 5% Er 5d, 81% Ni 3d and 14% in other orbitals. The d shell of Er is wide enough to take in part of its neighbours' states, so its share can be too high. All the states, of both spins, per eV and atom: 0.656 at the Fermi level. Below it they average 0.873 over 0.3 eV and 1.887 over 1.5 eV, and above it 0.495 and 0.514. Within 1.5 eV of the Fermi level, and averaged over about 0.1 eV, that density is highest (3.22) at −0.90 eV, and stays above half of that from −2.73 to −0.63 eV, which reaches beyond those 1.5 eV. It is lowest (0.38) at the upper end of that range.", "The remaining notes are on the crystal's structure and ground state.", "A rougher run with a net moment of 1 μB held in the primitive cell lay 6.0 meV per atom lower, so a state with moments probably lies lower."]}, "run_times": {"this_property": ["Our DFT code, r²SCAN single point with density of states (6 atoms, 9×9×9 k-mesh, 17×17×17 k-mesh for the density of states, spin-polarised): 87 s on 4 vCPUs (AMD EPYC).", "Our DFT code, r²SCAN single point with density of states (6 atoms, 14×14×14 k-mesh, 17×17×17 k-mesh for the density of states, spin-polarised): 58 s on 16 vCPUs (AMD EPYC).", "Together these used 21 vCPU-minutes."]}}